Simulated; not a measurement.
{"formula": "Cs4US4", "space_group": "I-42m", "property": "effective masses", "method": {"name": "r²SCAN+rVV10 without spin–orbit coupling or phonons, as the bare bands' conductivity masses, averaged over each edge's carriers at 300 K", "program": "The DFT code and BoltzTraP2 26.3.1"}, "notes": ["A carrier's mass is the harmonic mean over directions.", "The distance to the next band is the least at one k-point, among the states within 0.1 eV of the edge.", "The masses are averaged over magnetic domains.", "A density-of-states mass is that of one band with both spins which would hold as many carriers.", "The moments are held in their order, which a real crystal may have lost at 300 K. Another order, even of nearly the same energy, can halve or double a heavy mass.", "Values are capped at 50 mₑ. A heavier mass is only rough, and the interpolation's noise can make it far too light.", "In reality an actinide's 5f bands are much changed by spin–orbit coupling and by correlation, which are left out, so the figures for any edge that is made of them are only a rough guide.", "Coordinates of k are in the reciprocal axes of the conventional cell.", "The remaining notes are on the crystal's structure and ground state.", "A partly filled 5f shell has several states in r²SCAN, and a calculation can end in one that is up to 0.1 eV per atom above the lowest, with another gap and another ranking of the magnetic orders.", "The ground state's moments on uranium are the spins alone, without the orbital moments that spin–orbit coupling brings. The real moments on uranium, and their order, may be quite different, or they may vanish.", "r²SCAN puts the filled 5f levels of uranium too high and the empty ones too low, so the real gap may be much wider than r²SCAN's.", "With spin–orbit coupling a gap in r²SCAN+rVV10 is usually too narrow, so it needn't be nearer the real one than the gap without.", "r²SCAN+rVV10 can choose the wrong magnetic order, or give one to a crystal that really has none."], "caution": "Some of these results are doubtful; see the notes after them.", "values": {"electron_mass_mₑ": "over 50", "electron_masses_by_direction_mₑ": {"in the ab plane": "over 50", "along c": "over 50"}, "electron_density_of_states_mass_mₑ": 16, "effective_density_of_conduction_states_at_300_K_per_cm3": 1.6e+21, "conduction_bottom_at": "zone-boundary point k = (0.5, 0.5, 0)", "distance_to_the_next_conduction_band_of_its_spin_eV": 0.11, "distance_to_the_conduction_bottom_of_the_other_spin_eV": 0.86, "hole_mass_mₑ": 29, "hole_masses_by_direction_mₑ": {"in the ab plane": 21, "along c": "over 50"}, "hole_density_of_states_mass_mₑ": 13, "effective_density_of_valence_states_at_300_K_per_cm3": 1.2e+21, "valence_top_at": "zone-boundary point k = (0, 0, 1)", "distance_to_the_next_valence_band_of_its_spin_eV": 0.0, "distance_to_the_valence_top_of_the_other_spin_eV": 1.06}, "structure": {"cell": {"a": 7.108, "c": 14.096}, "sites": [["Cs", "8i", 0.1933, 0.1933, 0.355], ["U", "2a", 0, 0, 0], ["S", "8i", 0.2045, 0.2045, 0.1085]], "relaxed_in": "r²SCAN+rVV10", "starting_structure": "a calculated one from the Alexandria database"}, "ground_state": {"method": "r²SCAN+rVV10", "program": "dft", "energy_above_hull_meV_per_atom": 73, "magnetic_order": "ferromagnetic", "kind_of_order_is_decided_in_this_method": false}, "notes_on_the_results": {"notes": ["Electrons, whose edge lies at the zone-boundary point k = (0.5, 0.5, 0): 59 mₑ in the ab plane and 510 along c, with a harmonic mean of 83. Their density-of-states mass, that of one band with both spins which would hold as many carriers as all their valleys do, is 16.2 mₑ. At the edge's own wavevector, the next band of its spin lies 0.18 eV higher. Among the states within 0.1 eV of the edge, that vertical distance falls to about 0.11 eV. The other spin's edge lies about 0.86 eV higher.", "Holes, whose edge lies at the zone-boundary point k = (0, 0, 1): 21.0 mₑ in the ab plane and 150 along c, with a harmonic mean of 29.5. Their density-of-states mass, that of one band with both spins which would hold as many carriers as all their valleys do, is 12.9 mₑ. At the edge's own wavevector, the next band of its spin lies 0.05 eV lower. Among the states within 0.1 eV of the edge, that vertical distance falls to zero. The other spin's edge lies about 1.06 eV lower.", "HSE06 puts the conduction bottom near k = (0.25, 0.25, 0.5), so the electrons' masses may differ from these.", "The gap of these bands, 0.92 eV, is well under HSE06's, 2.95, so their edges may be other states than the real ones, or have other shapes.", "The remaining notes are on the crystal's structure and ground state.", "The magnetic order is undecided, since the lowest states are too close to rank with confidence."], "on_the_method": {"known_error": "We have no test on magnets or on bands as narrow as its electrons' and holes', whose masses depend strongly on the functional, and whose real carriers often hop as small polarons."}}, "run_times": {"this_property": ["r²SCAN+rVV10 single point with band energies, 4 runs (9 atoms, 128 k-points, spin-polarised): from 30 s (bands at 32 k-points) to 62 s (bands at 320 k-points) on 16 vCPUs (Intel Xeon), summing to 3.5 min.", "BoltzTraP2, band interpolation and Boltzmann transport (9 atoms, 5 bands, 100 irreducible k-points): 3 s on 4 vCPUs (AMD EPYC).", "Together these used 56 vCPU-minutes."]}}